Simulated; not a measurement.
{"material": "amorphous Zr₇₄Ir₂₆", "nominal_atomic_percent": {"Ir": 26.0, "Zr": 74.0}, "how_its_cells_were_made": "The learned potential PET-MAD-S 1.6 cooled 6 melts of about 100 atoms (starting temperature 2200 to 2400 K) at 17 to 19 K/ps, with its pressure corrected to DFT's, to 45% of their starting temperature, and then to 300 K in a few ps. VASP, in r²SCAN at one k-point, without spin, then relaxed each glass's atoms and volume at 0 K. So fast a quench leaves more disorder than a real glass has, and the composition may really crystallise or unmix.", "cell": "Number 6 of 6. One cell's values scatter about the glass's.", "atoms_in_the_cell": {"Ir": 26, "Zr": 74}, "structure": {"method": "A learned potential's quench, relaxed in r²SCAN by VASP.", "cubic_cell_side_angstrom": 12.757, "positions_angstrom": {"Ir": [[4.68, 8.51, 9.63], [11.38, 3.98, 9.25], [5.2, 4.98, 0.15], [1.69, 2.99, 5.94], [9.93, 6.83, 5.07], [5.64, 9.83, 0.7], [8.9, 1.6, 6.9], [5.89, 3.54, 10.1], [2.98, 5.58, 6.5], [6.93, 12.12, 9.54], [11.87, 9.48, 7.78], [1.42, 11.49, 1.04], [4.52, 9.8, 3.25], [10.56, 2.39, 1.99], [9.26, 8.1, 9.42], [7.04, 9.15, 7.94], [0.67, 7.48, 2.64], [6.82, 1.3, 4.77], [2.18, 8.05, 11.31], [0.94, 2.9, 12.4], [2.26, 12.29, 9.78], [3.21, 10.0, 6.04], [7.55, 5.26, 2.1], [9.19, 11.87, 11.5], [10.07, 5.11, 0.67], [5.0, 1.43, 2.69]], "Zr": [[10.56, 7.39, 2.2], [4.71, 0.83, 10.14], [5.36, 2.14, 0.11], [5.52, 4.72, 7.7], [6.63, 12.17, 12.61], [4.03, 10.56, 11.36], [6.89, 6.56, 9.89], [2.3, 9.74, 8.72], [11.9, 12.18, 3.74], [4.59, 7.84, 7.12], [4.66, 12.14, 5.03], [2.64, 5.9, 0.91], [8.04, 7.25, 0.0], [3.98, 11.92, 1.76], [12.46, 2.82, 4.07], [2.35, 4.79, 3.95], [0.54, 5.12, 10.98], [2.6, 8.97, 1.14], [9.8, 4.62, 3.45], [0.07, 1.08, 1.54], [2.7, 2.8, 1.75], [8.34, 3.98, 8.85], [10.36, 9.42, 11.59], [9.6, 12.65, 1.31], [3.4, 3.78, 11.25], [9.49, 1.38, 4.34], [2.07, 0.84, 4.13], [12.41, 11.88, 8.97], [0.6, 2.07, 9.8], [5.39, 6.0, 4.94], [11.77, 10.21, 1.51], [7.71, 4.35, 12.07], [4.79, 7.46, 11.99], [6.28, 9.43, 5.22], [6.2, 1.51, 7.65], [12.58, 7.44, 0.0], [2.95, 7.82, 4.24], [7.77, 1.49, 10.91], [7.14, 9.57, 10.79], [2.43, 0.65, 12.15], [10.28, 1.35, 9.17], [8.28, 9.82, 1.24], [5.16, 4.2, 2.66], [3.23, 3.09, 8.24], [2.83, 0.38, 7.27], [7.79, 2.46, 1.96], [0.78, 11.14, 6.26], [7.76, 6.59, 6.93], [12.44, 1.47, 6.8], [6.9, 12.02, 2.94], [7.86, 7.42, 3.54], [9.32, 9.15, 6.47], [10.39, 3.79, 6.59], [5.28, 7.41, 2.05], [7.65, 11.85, 6.35], [10.59, 11.99, 6.47], [4.43, 2.72, 5.28], [9.42, 10.4, 3.81], [0.82, 10.34, 11.47], [12.47, 5.84, 4.74], [2.93, 6.34, 9.25], [12.63, 4.66, 1.57], [11.95, 8.94, 4.59], [1.13, 7.8, 6.75], [12.61, 7.83, 9.71], [5.09, 10.98, 8.02], [10.88, 6.71, 7.57], [0.6, 4.77, 7.69], [1.71, 10.55, 3.55], [11.74, 12.74, 11.72], [9.38, 10.89, 8.99], [10.81, 2.97, 11.99], [10.15, 5.96, 10.8], [7.51, 3.8, 5.47]]}}, "density": {"method": "The volume that VASP's r²SCAN gave after the learned potential's quench.", "known_error": "Against 31 measured amorphous metals it was 3% high on average, and its root-mean-square error in a change was 9%.", "g_per_cm3": 9.4}, "resistivity": {"method": "Calculated by the Kubo–Greenwood formula, in r²SCAN without spin, by our plane-wave PAW DFT code, at 500 eV on a shifted 3×3×3 mesh. The formula's delta function is broadened to a half-width of 0.1 eV at 1/e of its height. The conductivity is averaged over the axes. The structure is VASP's relaxed one, with no thermal motion, so the temperature enters only by the Fermi function. Spin–orbit coupling, localisation beyond the cell, and a real sample's impurities, voids and surfaces are left out.", "known_error": "It narrowly missed our bar on 93 measured amorphous metals with under 40% of Mn, Fe and Co. It was about 10% low on average, and the root-mean-square error of the logarithm was 26% (32% among films), against 53% for one constant. By a split made afterwards, the 71 that are based on transition metals give 21% against 28%, with 83% of clearly different pairs in the right order, where our bar is 85%. All ten that measure over 300 µΩ cm came out at 0.4 to 0.7 of that. Only one of the 93 held nitrogen, and none was a boride or phosphide of an early transition metal.", "cautions": ["Some of these results are doubtful; see the notes after them."], "at_300_k_microohm_cm": 172.0, "at_other_broadenings_microohm_cm": {"0.05 eV": 171.0, "0.2 eV": 165.0, "0.4 eV": 158.0}, "notes_on_the_results": {"cautions": ["In this cell, the program found no broadening at which the conductivity is level at 300 K.", "Among the checked alloys that were calculated at 100 to 200 µΩ cm, one constant did as well as this method (22%), so a small difference from another such alloy may not be real."]}}, "density_of_states": {"method": "Our sums over the same levels, in r²SCAN without spin, by our plane-wave PAW DFT code, each broadened by exp(−x²/s²) with s = 0.15 eV, and counting both spins.", "known_error": "It wasn't checked against measurements. A measured Sommerfeld coefficient is larger than the bare one, by the electrons' coupling to vibrations and spins.", "at_the_fermi_level_per_ev_and_atom": 0.95}, "run_times": ["r²SCAN ground state and Kubo–Greenwood sums in our DFT code (100 atoms): 416 s on 16 vCPUs (AMD EPYC)."]}